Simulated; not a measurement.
{"property": "capture of carriers at a defect's level", "host": "β-Ga₂O₃", "formula": "Ga2O3", "space_group": "C2/m", "defect": "a vacancy of Ga", "symbol": "v_Ga", "level": "(-2/-3)", "lies_on": "site 1 of Ga's 2 kinds (4 O at a mean 1.84 Å in the crystal)", "method": "Every value is calculated by DFT, and not measured, in our plane-wave PAW DFT code. Each is under its method's name: the screened hybrid HSE06; DD-r²SCAN, which is r²SCAN with a share of 1/ε∞ = 0.265 of unscreened exact exchange; the middle-range hybrid HISS; or plain r²SCAN, whose gap is too narrow. The cell has 170 sites, on r²SCAN's lattice, with one mean-value k-point and smooth cutoffs centred on 510 eV (HSE06 and HISS) and 540 eV (DD-r²SCAN and r²SCAN). Each charge's start came from a search of many sites, shapes and spins in r²SCAN and HSE06, on an earlier build. HSE06 relaxed those starts. To find two states that a downhill path joins, one charge's structure is then given the other charge and relaxed. Each method relaxed both states at those spins, and followed each along the line through the minima, with closed shells kept unpolarised. Lower electronic states were searched for at both minima's structures, and not at the other points. The points take a looser SCF tolerance than the default, which moved a test's energy by under 0.2 meV. Where the carrier leaves its orbital on the defect, the difference of the two curves is extended as a straight line. Levels have Kumagai and Oba's correction (Phys. Rev. B 89, 195205), and count from that method's own band edges. The ions beyond the cell are added, as a second vibration that a point charge displaces, to the relaxation energies, Huang–Rhys factors, light, barriers and cross-sections. Cross-sections follow Alkauskas, Yan and Van de Walle (Phys. Rev. B 90, 075202), on each method's anharmonic curves. All take HSE06's electron–phonon coupling with the bands within 26 meV of the edge, uncorrected for the cell's charge, and a point charge's Sommerfeld factor at HSE06's harmonic mean mass. That analysis is by our own code. There is no spin–orbit coupling, dispersion term, vibrational entropy or narrowing of the gap by vibrations.", "lab_check": {"result": "This kind missed most of the marks that were set before it was compared with measurements. Only its levels passed. The figures are HSE06's, mostly for Si, Ge and GaN, and no gate oxide or silicon nitride was checked.", "levels": "Passed in HSE06 and DD-r²SCAN, and missed in the other two. 55 of 57 were found, and missed by 0.13 eV on average (10% of the gap), and by up to 0.67. DD-r²SCAN's missed by 0.13, HISS's by 0.18 and r²SCAN's by 0.28. Differences within a host missed by 0.14 eV, which is 90% of their mean size, though those over 0.2 eV had the right sign in 93% of pairs. The only three in oxides (Ga₂O₃ and ZnO) were all about 0.4 eV too shallow (34 to 71% of their depth). HSE06's gaps of GaN and AlN are 8% too narrow, and the other hybrids' 5 to 16% too wide. Oxides' gaps may be further off.", "relaxation_energies": "Missed. 20 were too large by 0.17 eV on average (53% of the measured mean), as an offset and not a factor, and the other hybrids' were larger still. In GaN about 0.07 eV of that comes from how the measured ones are defined. Changes within a host were good to 28%, and those over 0.1 eV had the right sign in 96% of pairs. Ten phonon energies were 37% too low, largely as they leave out the ions beyond the cell.", "light": "Missed. All 16 energies were too low, by 0.45 eV on average (17%; DD-r²SCAN's missed by 12% and HISS's by 11%) and by up to 1.3 in ZnO, though changes over 0.2 eV within a host all had the right sign. Ten widths in GaN were within 11% on average, but their order was unreliable.", "cross_sections": "Missed badly. 30 of 44 got a value. The 16 that release under three times their relaxation energy were off by a median factor of 10, and by up to 10⁵. The other 14 were off by a median factor of about 6,000, and by up to 10¹⁰ or more, nearly all too low, as were all 7 at attractive centres.", "barriers": "Missed. The cross-sections' own had a value for only 11, which missed by 0.02 eV on average, or as much as their size. Of the 16 classical barriers on the curves, 8 were under 0.1 eV, and the rest were 0.12 to 2.3 eV. So a high barrier or a small cross-section here doesn't show that the real capture is slow."}, "known_error": "A random sample, of 69 levels of 25 defects, was repeated in HSE06 in a cell about twice as large, at one k-point. In gaps over 2 eV the levels moved by 0.3% of the gap on average, the relaxation energies by 1.5% of their mean and the barriers by 5% of theirs. In narrower gaps those were 1.3%, 7% and 27%, the last mostly in a few cases. Cross-sections typically moved under twofold, but at worst by over 10⁵ (in Ge). By the later, fuller set of those repeats, about one in nine distances between the minima, and one in seven Huang–Rhys factors, moved by 10% or more. Searching 26 crossings in all coordinates changed their barriers by about 20% of their mean, and lowered 5 by over 0.1 eV. In a small cell, VASP's HSE06 repeated 172 sums of the two relaxation energies to 0.3% of their mean in the wider gaps, and to 0.5% in the narrower. In one more it ended in another electronic state, and was 55% higher. A barrier that rests on an extended curve is rough. Searching 61 defects again, with three times the random moves, found a lower state at 7 of their 183 stable charges (4%).", "definitions": "Q is the mass-weighted distance along the straight line from the higher charge's minimum (x = 0) to the lower's (x = 1). A charge's relaxation energy is its energy at the other's structure above its own minimum. Its phonon energy is from the cell's curvature along Q about that minimum, and its Huang–Rhys factor counts the phonons in its relaxation. A barrier on the curves is the least classical energy at which the two states meet, with the carrier at its band's edge. Tunnelling or a crossing off the line can make a real activation energy far lower, and a repulsive centre's field adds to it. Marcus's is (released − λ)²/4λ, for the mean relaxation energy λ, where the two are within twofold. A capture is inverted if it releases more than the final charge's relaxation energy. Light's energies are vertical ones, between the level and that band's edge. They're given where they lie in the gap and both charges keep the carrier on the defect, and don't show that it glows. A width is at half height, for a Gaussian. It takes one vibration along the line for all those in the cell, and so is narrower than they would give wherever soft and stiff ones both take part. A cross-section is for direct capture by many phonons alone, into one final structure, and is the coefficient over √(3kT/m), with the density-of-states mass. It leaves out capture through excited or hydrogen-like states, other vibrations, Auger capture and light, so a real one can be far larger. The carrier is taken to be in its band, though many oxides trap holes by themselves. A host's atom between the sites, with an empty site beside it, has sometimes just swung aside by about 1 Å, with its bonds whole. A small v is a vacancy.", "notes_with_values_in_HSE06_unless_they_name_another_method": ["In this host HSE06 traps a hole with no defect, about 0.24 eV from its band's edge. So a defect binds one only by as much as its level is deeper than that.", "Some of these results are doubtful; see the notes after them."], "band_gap_eV": {"HSE06": 4.21, "DD-r²SCAN": 5.54, "HISS": 5.39, "r²SCAN": 3.02}, "level_above_valence_band_eV": {"HSE06": 1.83, "DD-r²SCAN": 2.61, "HISS": 2.43, "r²SCAN": 1.15}, "distance_between_the_minima_u½Å": {"HSE06": 2.74, "DD-r²SCAN": 3.04, "HISS": 3.18, "r²SCAN": 1.99}, "longest_move_of_an_atom_Å": {"HSE06": 0.23, "DD-r²SCAN": 0.2, "HISS": 0.22, "r²SCAN": 0.13}, "part_of_each_relaxation_energy_from_ions_beyond_the_cell_eV": 0.3, "states": [{"charge": -2, "net_spin_μB": 1, "structure_in_HSE06": "One Ga lies between the sites, with 6 O at 1.91 to 2.08 Å. A 4-fold site of Ga is empty, 1.83 Å from the Ga. A 4-fold site of Ga is empty, 1.81 Å from the Ga. The two empty sites are 3.62 Å apart.", "relaxation_energy_eV": {"HSE06": 0.92, "DD-r²SCAN": 1.24, "HISS": 1.37, "r²SCAN": 0.47}, "phonon_energy_meV": {"HSE06": 31, "DD-r²SCAN": 30, "HISS": 30, "r²SCAN": 25}, "Huang_Rhys_factor": {"HSE06": 24.0, "DD-r²SCAN": 35.0, "HISS": 40.0, "r²SCAN": 11.0}}, {"charge": -3, "net_spin_μB": 0, "structure_in_HSE06": "One Ga lies between the sites, with 6 O at 1.93 to 2.02 Å. A 4-fold site of Ga is empty, 1.81 Å from the Ga. A 4-fold site of Ga is empty, 1.81 Å from the Ga. The two empty sites are 3.62 Å apart.", "relaxation_energy_eV": {"HSE06": 1.44, "DD-r²SCAN": 1.52, "HISS": 1.59, "r²SCAN": 0.92}, "phonon_energy_meV": {"HSE06": 35, "DD-r²SCAN": 36, "HISS": 36, "r²SCAN": 36}, "Huang_Rhys_factor": {"HSE06": 37.0, "DD-r²SCAN": 38.0, "HISS": 40.0, "r²SCAN": 21.0}}], "electron_capture": {"reaction": "v_Ga(-2) + e⁻ → v_Ga(-3)", "centre": "repulsive", "energy_released_eV": {"HSE06": 2.37, "DD-r²SCAN": 2.93, "HISS": 2.96, "r²SCAN": 1.87}, "barrier_on_the_curves_eV": {"HSE06": 0.11, "DD-r²SCAN": 0.32, "HISS": 0.29, "r²SCAN": 0.14}, "Marcus's_barrier_eV": {"HSE06": 0.3, "DD-r²SCAN": 0.43, "HISS": 0.37, "r²SCAN": 0.5}, "emitted_light_eV": {"HSE06": 0.93, "DD-r²SCAN": 1.41, "HISS": 1.37, "r²SCAN": 0.95}, "its_width_at_0_K_eV": {"HSE06": 0.64, "DD-r²SCAN": 0.59, "HISS": 0.59, "r²SCAN": 0.56}, "absorbed_light_that_frees_the_carrier_eV": {"HSE06": 3.29, "DD-r²SCAN": 4.17, "HISS": 4.33, "r²SCAN": 2.34}, "doubts_on_the_cross_section": "The coupling along the line is very weak, as it is where symmetry forbids it, so other vibrations, or a band just past the edge, may carry the capture.", "direct_multiphonon_cross_section_at_300_K_cm²": {"HSE06": 1.3e-24, "DD-r²SCAN": "under 1e-24", "HISS": "under 1e-24", "r²SCAN": "under 1e-24"}, "in_HSE06": {"coupling_eV_per_u½Å": 0.0002, "coupling_taken_at": "v_Ga(-2)", "Sommerfeld_factor_at_300_K": 0.0013, "coefficient_at_300_K_cm³_per_s": 3e-17, "cross_section_cm²": {"150 K": "under 1e-24", "450 K": 7e-24}}}, "hole_capture": {"reaction": "v_Ga(-3) + h⁺ → v_Ga(-2)", "centre": "attractive", "energy_released_eV": {"HSE06": 1.83, "DD-r²SCAN": 2.61, "HISS": 2.43, "r²SCAN": 1.15}, "barrier_rests_on_an_extended_curve_in": "HSE06, DD-r²SCAN and HISS", "barrier_on_the_curves_eV": {"HSE06": "0.1 to 0.2, by where the extension begins", "DD-r²SCAN": "0.3 to 0.8, by where the extension begins", "HISS": "0.2 to 0.4, by where the extension begins", "r²SCAN": "not found, as the level stops moving"}, "Marcus's_barrier_eV": {"HSE06": 0.09, "DD-r²SCAN": 0.27, "HISS": 0.15, "r²SCAN": 0.07}, "emitted_light_eV": {"HSE06": 0.92, "DD-r²SCAN": 1.37, "HISS": 1.06, "r²SCAN": 0.68}, "absorbed_light_that_frees_the_carrier_eV": {"HSE06": 3.28, "DD-r²SCAN": 4.13, "HISS": 4.02, "r²SCAN": 2.07}, "no_cross_section": "The curves give none."}, "agreement_between_methods": {"the_level_lies": {"in the gap's lower half": "HSE06, DD-r²SCAN, HISS and r²SCAN"}, "the_electron's_capture_is": {"inverted": "HSE06, DD-r²SCAN, HISS and r²SCAN"}, "the_hole's_capture_is": {"inverted": "HSE06, DD-r²SCAN, HISS and r²SCAN"}, "range_of_λ_among_the_hybrids_as_percent_of_its_mean": 22}, "atoms_in_HSE06": {"orbital_that_takes_the_carrier": "By Löwdin's projections at x = 0.5 and one k-point, which can make like atoms differ, it has 45% on O5 (mostly p) and 38% on O6 (mostly p), and 1% on the half of the atoms that is furthest from the defect.", "bonds_and_near_distances_that_change_most_Å_from_-2_to_-3": ["O5–O6 2.38 → 2.78", "O8–O6 3.305 → 3.171", "O2–O6 3.030 → 2.920", "O5–Ga3 1.999 → 1.891", "O7–O5 3.285 → 3.185", "Ga2–O6 1.979 → 1.889", "O2–Ga1 1.934 → 2.016", "O1–Ga1 1.941 → 2.016", "O5–Ga1 2.081 → 2.016", "Ga4–O5 1.857 → 1.802"], "shortest_distances_between_a_vacancy's_neighbours_Å": ["O–O 2.84 → 2.94 (2.95 in the perfect crystal)", "O–O 2.85 → 2.93 (2.95 in the perfect crystal)", "O–O 2.93 → 2.94 (2.95 in the perfect crystal)", "O–O 2.94 → 2.93 (2.95 in the perfect crystal)", "O–O 3.02 → 2.92 (3.04 in the perfect crystal)", "O–O 3.03 → 2.92 (3.04 in the perfect crystal)"], "columns": "atom | place at x = 0, in Å from the defect's middle | move to x = 1, in Å | moments at x = 0 and 1, in μB | Bader charges likewise", "nearest_atoms": ["Ga1 | 0.00 -0.10 -0.01 | -0.01 0.15 0.01 | 0.00 0.00 | 2.04 2.03", "O1 | -0.29 -1.43 1.38 | 0.00 0.02 -0.01 | 0.00 0.00 | -1.33 -1.33", "O2 | 0.29 -1.44 -1.38 | -0.01 0.02 0.03 | 0.00 0.00 | -1.34 -1.33", "O3 | 1.77 0.03 0.69 | 0.03 0.01 0.00 | 0.00 0.00 | -1.33 -1.34", "O4 | -1.78 0.03 -0.69 | -0.03 0.03 0.00 | -0.01 0.00 | -1.33 -1.34", "O5 | -0.28 1.59 1.17 | -0.01 -0.07 0.19 | 0.51 0.00 | -1.01 -1.33", "O6 | 0.26 1.58 -1.14 | 0.03 -0.08 -0.22 | 0.42 0.00 | -1.08 -1.33", "O7 | -2.82 0.06 2.58 | -0.01 -0.01 0.01 | 0.00 0.00 | -1.31 -1.31", "O8 | 2.82 0.06 -2.57 | 0.01 0.00 -0.01 | 0.00 0.00 | -1.31 -1.31", "Ga2 | -1.61 1.57 -1.79 | 0.07 0.01 -0.02 | 0.00 0.00 | 2.02 2.02", "Ga3 | 1.62 1.56 1.79 | -0.07 0.01 0.01 | 0.01 0.00 | 2.02 2.02", "Ga4 | -1.45 3.03 1.10 | 0.07 -0.10 0.03 | 0.01 0.00 | 1.98 1.97"]}, "curves_in_HSE06": {"columns": "x | Q in u½Å | the cell's energy in eV above its own minimum, of v_Ga(-2) | of v_Ga(-3). Brackets mark a point that the curve leaves out, as one charge's electrons are changing their state there or before it, and a dash one that wasn't obtained.", "points": ["-1.52 | -4.16 | 2.639 | (6.927)", "-1.16 | -3.18 | 1.430 | (5.497)", "-0.79 | -2.17 | 0.623 | 3.838", "-0.41 | -1.13 | 0.159 | 2.340", "0.00 | 0.00 | 0.000 | 1.147", "0.25 | 0.69 | 0.053 | 0.637", "0.50 | 1.37 | 0.200 | 0.280", "0.75 | 2.06 | 0.416 | 0.069", "1.00 | 2.74 | (0.619) | 0.000", "1.35 | 3.71 | (0.782) | 0.136", "1.75 | 4.79 | (1.245) | 0.594", "2.15 | 5.90 | – | 1.394", "2.58 | 7.09 | – | 2.592"]}, "repeats": {"HSE06_in_80_sites_at_one_k_point": {"level_above_valence_band_eV": 1.91, "distance_u½Å": 2.55, "relaxation_energies_eV": [0.54, 1.38], "barriers_eV": {"electron": 0.1, "hole": "not found, as the level stops moving"}, "sum_of_that_cell's_own_two_relaxation_energies_at_those_structures_eV": {"HSE06 in our DFT code": 1.163, "HSE06 in VASP 6.6.1, at 600 eV": 1.156, "the RPA on HSE06's orbitals, in our DFT code, for which one k-point is rough, above all in a narrow gap": 1.247}}, "HSE06_in_340_sites_at_one_k_point": {"level_above_valence_band_eV": 1.86, "distance_u½Å": 2.8, "relaxation_energies_eV": [0.9, 1.46], "barriers_eV": {"electron": 0.1, "hole": "0.1 to 0.2, by where the extension begins"}, "cross_sections_at_300_K_cm²": {"electron": 1.1e-24}}}, "host_crystal": {"primitive_cell_Å": ["0.0000 3.0398 0.0000", "-1.3888 0.0000 5.6410", "6.1283 -1.5199 0.0022"], "supercell_matrix": [[-2, -2, -1], [-4, 1, 0], [1, -1, -2]], "nearest_image_Å": 12.6, "means_over_directions_in_r²SCAN": {"optical_permittivity": 3.78, "static_permittivity": 11.0, "mean_longitudinal_optical_phonon_meV": 80}, "masses_of_one_band_and_valley_in_HSE06": {"electron": {"density_of_states": 0.27, "harmonic_mean": 0.27}, "hole": {"density_of_states": 3.7, "harmonic_mean": 3.6}}}, "notes_on_the_results": {"notes_with_values_in_HSE06_unless_they_name_another_method": ["This v_Ga(-2) lies 0.25 eV above the lowest that was found at that charge, and so is metastable. The level between the two charges' lowest states is at 2.08 eV from the valence band's edge.", "v_Ga(-2) is never the lowest charge (a negative U), by at least 0.02 eV: -1 and -3 are equal at 2.10 eV from the valence band's edge.", "In HSE06, DD-r²SCAN and HISS the carrier changes its orbital on the defect between the minima. The curves keep to one orbital, so barriers beyond that change are less sure.", "In DD-r²SCAN and HISS the range of the hole's barrier includes an extension from a point at which two orbitals seem to mix, which tends to be too high.", "In r²SCAN the level stops moving along the line before it reaches the valence band. An excited state, which an extended curve may follow, or other motions could still take it there, so this doesn't show that holes are captured slowly."]}, "run_times": ["HSE06 relaxation and search for lower electronic states in our DFT code, 4 runs (169 atoms): 20 to 42 s each on one H200.", "HSE06 in our DFT code: both charges' relaxations, the points of both curves, and the searches for lower electronic states, 3 runs (79 to 339 atoms): 91 to 654 s each on one H200.", "HSE06 relaxation of the perfect supercell, and band edges in the primitive cell, in our DFT code, 3 runs (80 to 340 atoms): 13 to 27 s each on one H200.", "HSE06 electron–phonon couplings with the band edges in our DFT code, 2 runs (169 to 339 atoms): 113 to 800 s each on one H200.", "DD-r²SCAN in our DFT code: both charges' relaxations, the points of both curves, and the searches for lower electronic states (169 atoms): 266 s on one H200.", "DD-r²SCAN relaxation of the perfect supercell, and band edges in the primitive cell, in our DFT code (170 atoms): 17 s on one H200.", "HISS in our DFT code: both charges' relaxations, the points of both curves, and the searches for lower electronic states (169 atoms): 305 s on one H200.", "HISS relaxation of the perfect supercell, and band edges in the primitive cell, in our DFT code (170 atoms): 51 s on one H200.", "r²SCAN in our DFT code: both charges' relaxations, the points of both curves, and the searches for lower electronic states (169 atoms): 662 s on 32 vCPUs (AMD EPYC).", "r²SCAN relaxation of the perfect supercell, and band edges in the primitive cell, in our DFT code (170 atoms): 20 s on 32 vCPUs (AMD EPYC).", "two points in the RPA on HSE06's orbitals in our DFT code, in the small cell, 2 runs (79 atoms): 109 to 181 s each on one H200."]}